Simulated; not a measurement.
{"formula": "La2Pd2Ga", "space_group": "Immm", "property": "optical response and colour of a metal", "method": {"name": "r²SCAN", "program": "dft", "known_error": "In our tests on 21 metals, its reflectance near 633 nm missed the measured one by 4 percentage points in the median, but by 19 to 28 in copper, TiN and AuAl₂, and in an earlier test by 38 in VN."}, "notes": ["The spectrum is that of independent particles, without local fields or spin–orbit coupling. The free electrons' damping isn't calculated, but taken as 0.1 eV. The transitions between bands are smeared by 0.1 eV, and their lifetimes, which would smooth peaks and dips, are left out.", "A reflectance is a flat surface's at normal incidence, and the colour is that of its mirror reflection in daylight. They and ε are means over polarisations. The film is free-standing and has that mean ε, and the sunlight is AM1.5G. The sphere is far smaller than the wavelength, and a value for a range is a mean over photon energy.", "r²SCAN misplaces the f levels of La, so the transitions from or to them are unreliable.", "The lowest plasmon is taken as the first energy at which ε₁ rises through zero with an ε₂ under 2, or under 5 if that zero is sharp. The strongest peak of energy loss can lie far higher. Over 8 eV ε₁ often grazes zero, so the plasmon can be many eV wide, and another zero could have counted. Its energy hasn't been tested against measurement."], "caution": "The crystal's structure or ground state is in some doubt; see the notes after the results.", "values": {"unscreened_plasma_energy_of_free_electrons_eV": 3.8, "least_unscreened_plasma_energy_over_polarisations_eV": 3.62, "polarisation_of_plasmon_and_onset": "none, as they are those of the mean ε", "lowest_plasmon_eV": 11.17, "interband_onset_eV": null, "reflectance_percent": {"450 nm": 42, "550 nm": 55, "633 nm": 57, "650 nm": 57}, "permittivity_at_633_nm": {"ε1": -3.3, "ε2": 19}, "interband_ε2": {"0.5 eV": 44, "0.75 eV": 36, "1 eV": 36, "1.25 eV": 29, "1.5 eV": 25, "2 eV": 19, "3 eV": 8.9, "5 eV": 9.0}, "plasmonic_quality_−ε1/ε2_at_633_nm": 0.17, "colour_CIELAB": {"L*": 78, "a*": -1, "b*": 12, "C*": 12}, "sunlight_absorbed_by_an_opaque_piece_percent": 43, "daylight_through_a_10_nm_film_percent": 30, "width_of_hyperbolic_range_eV": 0.0, "absorption_of_a_small_sphere_in_water_um2_per_um3": {"400 to 700 nm": 20, "700 to 1350 nm": 5.2}, "mean_interband_ε2_from_800_to_2500_nm": 34}, "structure": {"cell": {"a": 4.573, "b": 5.764, "c": 8.708}, "sites": [["La", "4i", 0, 0, 0.299], ["Pd", "4g", 0, 0.2576, 0], ["Ga", "2b", 0, 0.5, 0.5]], "relaxed_in": "r²SCAN", "starting_structure": "a calculated one from the Alexandria database"}, "ground_state": {"method": "r²SCAN", "program": "dft", "energy_above_hull_meV_per_atom": 25, "magnetic_order": "none"}, "notes_on_the_results": {"notes": ["The free electrons' plasma energy is 3.80 eV (3.9 along a, 3.8 along b and 3.6 along c). The mean ε₁ first rises through zero at 0.83 eV, but with an ε₂ of 38 that is too damped to count as a plasmon. The lowest zero that is sharp, or has little loss, is the plasmon at 11.17 eV.", "Up to 8 eV, the mean ε₂ of the transitions between bands has a local peak of 13 at 3.9 eV. It is already over 1 at 0.3 eV, the lowest energy that is looked at, so no onset is given. A clear window, in which it stays under 1 just above the plasmon, is looked for only where the plasmon lies under 5 eV.", "At 633 nm, by axis, ε is −4.9 + 13i along a, −6.6 + 24i along b and 1.6 + 21i along c. Depending on the polarisation, it reflects 56% along a, 62% along b and 53% along c, a contrast of 9 points.", "The absorption of a small sphere of it in water has no strong, clear peak between 0.5 and 5 eV, but rises to 62 μm² per μm³ by 5 eV. The sphere's plasmon needs ε₁ near −3.5 and a small ε₂.", "From 0.62 eV to 1.62 eV, ε₁ is negative for one polarisation and positive for another, and that is the widest of several such stretches. But to count as hyperbolic it has to be larger in size than ε₂ in both, and no such range is 0.05 eV wide. Within that stretch it comes nearest at 0.96 eV, where ε is −12 + 36i along a, 0.71 + 47i along b and 12 + 31i along c.", "The remaining notes are on the crystal's structure and ground state.", "Learned potentials relaxed some other structures of this formula and put them higher, and DFT didn't calculate them, so one may still be lower."]}, "run_times": {"this_property": ["r²SCAN single point with independent-particle optics (5 atoms, 576 k-points, 67 empty bands, k·p interpolation between the k-points): 24 min on 4 vCPUs (AMD EPYC)."]}}